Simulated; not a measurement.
{"formula": "Na2PdH4", "space_group": "I4/mmm", "property": "infrared spectrum", "method": {"name": "r²SCAN, from the harmonic vibrations at Γ and the Born charges", "program": "dft", "known_error": "In our tests of r²SCAN on 200 measured infrared and Raman lines of 41 crystals, half of the frequencies were within 1.6% and nine in ten within 7%, soft ones worst, but no intensity was compared with a measurement."}, "notes": ["Only a few kinds of bond are examined in naming a mode's motion, so it may also stretch others.", "The lines are at their harmonic, transverse frequencies. Stability away from Γ wasn't calculated. Intensities are areas, averaged over directions and for a mole of the formula as it's written. A relative one has the largest as 100, and is null where symmetry forbids the line. Brackets give the direction of the field that is absorbed. Only the main shares of the kinetic energy are given.", "The remaining notes are on the crystal's structure and ground state.", "The gap in r²SCAN is typically 20 to 30% too narrow, by our tests."], "values": {"infrared_active_lines": 5, "strongest_line_cm-1": 1604, "its_intensity_km_per_mol": 2950, "total_intensity_km_per_mol": 3601, "highest_polar_longitudinal_frequency_cm-1": 1679, "lines": [{"frequency_cm-1": 145, "symmetry": "Eg", "relative_intensity": null, "raman_active": true, "kinetic_energy": "Na 99%"}, {"frequency_cm-1": 146, "symmetry": "Eu (⊥ c)", "relative_intensity": 8, "raman_active": false, "kinetic_energy": "Na 70%, Pd 29%"}, {"frequency_cm-1": 150, "symmetry": "A2u (∥ c)", "relative_intensity": 4, "raman_active": false, "kinetic_energy": "Na 70%, Pd 30%"}, {"frequency_cm-1": 193, "symmetry": "B1g", "relative_intensity": null, "raman_active": true, "kinetic_energy": "Na 100%"}, {"frequency_cm-1": 423, "symmetry": "A2g", "relative_intensity": null, "raman_active": false, "kinetic_energy": "H 100%", "motion": "turns PdH₄ groups"}, {"frequency_cm-1": 496, "symmetry": "Eg", "relative_intensity": null, "raman_active": true, "kinetic_energy": "H 99%", "motion": "turns PdH₄ groups"}, {"frequency_cm-1": 811, "symmetry": "A2u (∥ c)", "relative_intensity": 9, "raman_active": false, "kinetic_energy": "H 97%", "motion": "bends PdH₄ groups"}, {"frequency_cm-1": 816, "symmetry": "B1u", "relative_intensity": null, "raman_active": false, "kinetic_energy": "H 100%", "motion": "bends PdH₄ groups"}, {"frequency_cm-1": 867, "symmetry": "Eu (⊥ c)", "relative_intensity": 1, "raman_active": false, "kinetic_energy": "H 99%", "motion": "bends PdH₄ groups"}, {"frequency_cm-1": 882, "symmetry": "B1g", "relative_intensity": null, "raman_active": true, "kinetic_energy": "H 100%", "motion": "bends PdH₄ groups"}, {"frequency_cm-1": 1604, "symmetry": "Eu (⊥ c)", "relative_intensity": 100, "raman_active": false, "kinetic_energy": "H 98%", "motion": "stretches Pd–H antisymmetrically"}, {"frequency_cm-1": 1892, "symmetry": "B2g", "relative_intensity": null, "raman_active": true, "kinetic_energy": "H 100%", "motion": "stretches Pd–H antisymmetrically"}, {"frequency_cm-1": 1912, "symmetry": "A1g", "relative_intensity": null, "raman_active": true, "kinetic_energy": "H 100%", "motion": "stretches Pd–H symmetrically"}]}, "structure": {"cell": {"a": 5.274, "c": 6.511}, "sites": [["Na", "4d", 0, 0.5, 0.25], ["Pd", "2a", 0, 0, 0], ["H", "8h", 0.22, 0.22, 0]], "relaxed_in": "r²SCAN", "starting_structure": "a calculated one from the Materials Project"}, "ground_state": {"method": "r²SCAN", "program": "dft", "energy_above_hull_meV_per_atom": 0, "magnetic_order": "none"}, "notes_on_the_results": {"notes": ["By symmetry, the optical modes are A1g + 2B1g + B2g + 2Eg, seen in Raman spectra alone; 2A2u + 3Eu, seen in infrared spectra alone; and A2g + B1u, seen in neither.", "The Born charges, as means over directions and each element's atoms, are 1.01 for Na, −0.54 for Pd and −0.37 for H. A line's dipole needn't follow from the mean Born charges, since their principal values run from −1.01 to −0.31 for Pd and from −0.89 to 0.04 for H."]}, "run_times": {"this_property": ["r²SCAN DFPT Γ-point phonons, permittivity and Born charges with their ground state (7 atoms, 192 k-points, further k-points of its own for the field's response): 6 s on 16 vCPUs (AMD EPYC)."]}}